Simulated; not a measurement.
{"formula": "V5W4Fe", "space_group": "P4/mmm", "property": "plasma frequency and Fermi velocity", "method": {"name": "r²SCAN", "program": "The DFT code and BoltzTraP2 26.3.1", "known_error": "In our tests on 28 metals, its plasma frequencies missed the measured ones by 13% in the median and were mostly too high, most of all in the magnets Fe and FeSn, at 1.7 and 2.6 times the measured."}, "notes": ["BoltzTraP2 interpolated the bands from 891 irreducible k-points. The sums over the Fermi surface are at 300 K, without spin–orbit coupling. The plasma frequency is Drude's, unscreened. All electrons are taken to have one mean free path λ, which isn't calculated. Correlations that make electrons heavier are left out.", "These are the figures of the magnetic order that is given, and can change much with that order.", "The remaining notes are on the crystal's structure and ground state.", "r²SCAN puts the magnetic metals Cr, Fe and Co too low in energy beside many of their compounds, so one that has been made can seem unstable, most of all where that element is among its competing phases.", "r²SCAN can give a metal moments that are too large, or that the real one lacks, and can choose the wrong order."], "caution": "The crystal's structure or ground state is in some doubt; see the notes after the results.", "values": {"plasma_frequency_eV": 5.69, "rms_fermi_velocity_1e5_m_per_s": 5.7, "resistivity_times_mean_free_path_1e-16_ohm_m2": 9.54, "lowest_plasma_frequency_eV": 4.73, "highest_plasma_frequency_eV": 6.11, "resistivity_times_mean_free_path_along_best_axis_1e-16_ohm_m2": 8.13, "resistivity_times_mean_free_path_along_worst_axis_1e-16_ohm_m2": 14.6, "spin_polarisation_of_current_percent": -12}, "structure": {"cell": {"a": 3.048, "c": 15.18}, "sites": [["V", "1a", 0, 0, 0], ["V", "2g", 0, 0, 0.2037], ["V", "2g", 0, 0, 0.4052], ["W", "2h", 0.5, 0.5, 0.1015], ["W", "2h", 0.5, 0.5, 0.3047], ["Fe", "1d", 0.5, 0.5, 0.5]], "relaxed_in": "r²SCAN", "starting_structure": "a calculated one from the Alexandria database"}, "ground_state": {"method": "r²SCAN", "program": "dft", "energy_above_hull_meV_per_atom": 21, "magnetic_order": "ferrimagnetic", "kind_of_order_is_decided_in_this_method": false}, "notes_on_the_results": {"notes": ["The plasma frequency is 6.11 eV in the ab plane and 4.73 along c, with a root mean square of 5.69.", "The resistivity times λ is 8.13 × 10⁻¹⁶ Ω m² in the ab plane and 14.6 along c, with a harmonic mean of 9.54.", "The mean plasma frequency is 3.77 eV for the majority spin and 4.26 eV for the minority spin, which add in squares. In these sums the two spins have 0.29 and 0.25 states per eV and atom, with root-mean-square velocities of 5.14 and 6.30 × 10⁵ m/s. With one relaxation time, the current's spin polarisation is 12%, in favour of the minority spin.", "The remaining notes are on the crystal's structure and ground state.", "The magnetic order is undecided, since the lowest states are too close to rank with confidence."]}, "run_times": {"this_property": ["r²SCAN single point with band energies, 8 runs (10 atoms, 676 k-points, spin-polarised): from 15 s (bands at 63 k-points) to 35 s (bands at 366 k-points) on 16 vCPUs (AMD EPYC), summing to 3.6 min.", "BoltzTraP2, band interpolation and Boltzmann transport, 4 runs (10 atoms): from 10 s (25 bands, 63 irreducible k-points) to 15 s (25 bands, 891 irreducible k-points) on 4 vCPUs (Intel Xeon), summing to 48 s.", "Together these used 61 vCPU-minutes."]}}